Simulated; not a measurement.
{"formula": "CaPt3Al5", "space_group": "Pnma", "property": "relaxed structure and formation energy", "method": {"name": "r²SCAN", "program": "our DFT code", "known_error": "On alloys and other crystals with few anions or none in our tests, it missed measured formation enthalpies by 0.05 eV per atom and volumes by 1.5% on average. Its competing phases and elements may have used any of our builds. Put on one zero, their energies agreed within 0.13 meV per atom in nine of ten, but about one magnetic run in fifty ended in another state."}, "notes": ["A learned potential took the relaxation's first steps, and DFT finished it. No distortion of lower symmetry was looked for, except any that an order of spins or orbitals brings, so the crystal may be unstable against one.", "The values with spin–orbit coupling rest on a further run, with no atom moved. All the others leave it out. In our tests on six compounds, our DFT code and VASP differed by 0.01 eV per atom on average in the coupling's effect on the formation energy.", "The hull is built from a list of measured and predicted phases of these elements, in the same method. Most of those were relaxed by a learned potential and then loosely by DFT, which in a few left the potential's cell as it was.", "In our tests the cohesive energies of 22 transition metals missed by 0.4 eV per atom on average, and a compound carries its elements' errors in proportion.", "The states at the Fermi level are averaged over about 0.1 eV.", "A label such as Pt1 counts that element's sites, in the structure's order.", "The formation energy is relative to fcc Ca, fcc Pt and fcc Al.", "Our list of phases has no other structure of this formula, so none was compared."], "values": {"formation_energy_eV_per_atom": -1.036, "energy_above_hull_meV_per_atom": 0, "cohesive_energy_eV_per_atom": 5.16, "band_gap_eV": 0.0, "states_at_fermi_level_per_eV_per_atom": 0.32, "unenhanced_sommerfeld_coefficient_mJ_per_K2_per_mol_of_atoms": 0.75, "density_g_per_cm3": 8.16, "volume_Å3_per_atom": 17.2, "magnetic_order": "none", "formation_energy_with_spin_orbit_eV_per_atom": -1.025, "band_gap_with_spin_orbit_eV": 0.0, "states_at_fermi_level_with_spin_orbit_per_eV_per_atom": 0.33, "dimensions_of_bonding": 3, "is_polar": false, "nearest_neighbours_Å": {"Pt–Al": 2.46, "Ca–Al": 3.18}, "neighbours": {"Ca": "11 Al at 3.18 to 3.57 Å and 6 Pt (2 at 3.20 and 4 at 3.22 Å)", "Pt1": "7 Al at 2.50 to 2.62 Å and 2 Ca at 3.20 Å", "Pt2 and Pt3": "7 Al at 2.46 to 2.73 Å, 1 Pt at 3.08 Å and 2 Ca at 3.22 Å", "Al1": "4 Pt (1 at 2.46, 2 at 2.49 and 1 at 2.53 Å), 5 Al (2 at 2.75, 2 at 2.79 and 1 at 2.84 Å) and 1 Ca at 3.18 Å", "Al2": "5 Pt (1 at 2.50, 2 at 2.66 and 2 at 2.73 Å), 8 Al at 2.84 to 3.46 Å and 1 Ca at 3.52 Å", "Al3": "4 Pt (1 at 2.51, 1 at 2.55 and 2 at 2.56 Å), 5 Al (1 at 2.83, 2 at 2.89 and 2 at 3.18 Å) and 3 Ca (1 at 3.39 and 2 at 3.40 Å)", "Al4 and Al5": "4 Pt at 2.54 to 2.66 Å, 5 Al at 2.79 to 3.08 Å and 3 Ca at 3.29 to 3.57 Å"}, "lowest_mixture_of_other_formulas": [{"formula": "Ca2Pt7Al12", "space_group": "P-6", "share_of_atoms": 0.875, "formation_energy_eV_per_atom": -1.014, "structure_is_from": "Alexandria"}, {"formula": "CaPt2Al2", "space_group": "I4/mmm", "share_of_atoms": 0.069, "formation_energy_eV_per_atom": -1.108, "structure_is_from": "OQMD"}, {"formula": "CaPtAl2", "space_group": "Cmcm", "share_of_atoms": 0.056, "formation_energy_eV_per_atom": -0.933, "structure_is_by_analogy": true}], "energy_above_that_mixture_meV_per_atom": -20}, "structure": {"cell": {"a": 20.479, "b": 4.099, "c": 7.376}, "sites": [["Ca", "4c", 0.1396, 0.25, 0.1192], ["Pt", "4c", 0.2405, 0.25, 0.6216], ["Pt", "4c", 0.4155, 0.25, 0.92], ["Pt", "4c", 0.4269, 0.25, 0.3366], ["Al", "4c", 0.0169, 0.25, 0.3845], ["Al", "4c", 0.1187, 0.25, 0.6457], ["Al", "4c", 0.2909, 0.25, 0.9318], ["Al", "4c", 0.2992, 0.25, 0.3142], ["Al", "4c", 0.4922, 0.25, 0.6294]], "relaxed_in": "r²SCAN", "before_relaxation": {"source": "a guess, made by putting other elements into another crystal's structure, and relaxing or resizing it with learned potentials", "space_group": "Pnma", "cell": {"a": 20.53, "b": 4.103, "c": 7.401}, "sites": [["Ca", "4c", 0.1403, 0.25, 0.1178], ["Pt", "4c", 0.2393, 0.25, 0.616], ["Pt", "4c", 0.415, 0.25, 0.9233], ["Pt", "4c", 0.4269, 0.25, 0.3377], ["Al", "4c", 0.0169, 0.25, 0.383], ["Al", "4c", 0.1169, 0.25, 0.6459], ["Al", "4c", 0.2908, 0.25, 0.9258], ["Al", "4c", 0.2996, 0.25, 0.311], ["Al", "4c", 0.4908, 0.25, 0.6315]]}}, "notes_on_the_results": {"notes": ["The relaxed crystal is itself among the listed phases, one built by analogy with a form of CePt₃Al₅.", "No lower state came from starting with parallel spins."]}, "run_times": {"relaxation_and_ground_state": ["The learned potential PET-MAD, first guess at the structure, which DFT may not use (36 atoms): 12 s on 4 vCPUs (AMD EPYC).", "Our DFT code, r²SCAN single point, 5 runs (36 atoms): from 15 s (18 k-points, spin-polarised) to 46 s (56 k-points, spin-polarised, light settings) on 16 vCPUs, summing to 2.1 min.", "Our DFT code, r²SCAN relaxation (36 atoms, 64 k-points, 5 steps): 39 s on 16 vCPUs (Intel Xeon).", "Our DFT code, r²SCAN single point with band energies (36 atoms, 80 k-points, bands at 94 k-points): 86 s on 16 vCPUs (Intel Xeon).", "Our DFT code, r²SCAN single point with density of states (36 atoms, 30 k-points, 240-point k-mesh for the density of states): 33 s on 16 vCPUs (Intel Xeon).", "Our DFT code, r²SCAN+SOC single point with density of states (36 atoms, 30 k-points, 240-point k-mesh for the density of states): 3.1 min on 16 vCPUs (Intel Xeon).", "Together these used 2.1 vCPU-hours."]}}